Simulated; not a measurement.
{"defect": "interstitial O", "stack": "amorphous Ta₂O₅ between TiN(001) electrodes with 5.2 more O per nm²", "series": ["Interstitial O, in a stack of amorphous Ta₂O₅ between TiN(001) electrodes with 5.2 more O per nm², by its depth", "Interstitial O inside the electrode, for amorphous Ta₂O₅ between electrodes, by the electrode"], "model": "The clean cell has 282 atoms and an area of 116 Å², with sides of 10.8 and 10.8 Å. It repeats the electrode and the oxide with no vacuum, so it's a shorted capacitor with two interfaces, whose outer planes of metal are 21.3 Å apart. The electrode is 5 atomic planes of rock-salt TiN(001). It has r²SCAN's lattice. The oxide has 6 O atoms beyond its formula for each interface. So thin a glass lies partly in layers along the electrodes. The learned potential PET-MAD melted the oxide and cooled it over 19 ps to its bulk's density, with springs that kept the electrode whole and the layers from mixing. r²SCAN took the lowest of 3 such stacks, tried 28 local disturbances on it (none of the last round lowered it by over 0.06 eV), and relaxed its atoms and period. It is one model, and a real interface has many structures. A barrier comes from a straight line through the oxide's inner potentials, extended towards the metal, though in a glass they can bend. ", "method": "Plane-wave PAW DFT, with waves that fade out about a cutoff of 510 eV and end at 561, a shifted 2×2×1 k-mesh and 0.2 eV of Gaussian smearing, extrapolated to none. The meta-GGA r²SCAN relaxed all the atoms. The screened hybrid HSE06, the meta-GGA LAK and the GGA PBEsol are single points on its structures. Each functional's last run had a search for lower electronic states, and a free spin unless a note says otherwise. A hybrid gives the oxide the widest gap of these, and is the least suited to the metal. The learned potential PET-MAD tried it in 14 voids of this region, and relaxed 30 more starts around the best. r²SCAN relaxed 5 of the resulting forms. Before r²SCAN's lowest form was chosen, another learned potential relaxed 64 distortions of the best so far, and r²SCAN relaxed 3 of the new forms that it gave. The lattice is the clean stack's. Every formation energy includes r²SCAN's step to a 4×4×1 mesh, which is +0.05 eV. The oxide's band edges are its bulk's in the same functional, lined up by the potential at its inner atoms. A glass's lie in the tails of its bands. The cell is neutral, so any charge on the defect comes from the electrodes, whose Fermi level sets it. Every value is for this cell's 8.6 × 10¹³ defects per cm², with no correction to a lone defect. Inside the oxide that density favours smaller charges, lowers a positive defect's levels and raises a negative one's. No value has vibrations or temperature.", "known_errors": "Against 10 measured barriers for electrons, in stacks with stoichiometric interfaces, HSE06 was 1.34 eV off on average (42% of their size), mostly too low. That failed our check, as it did no better between like cases than predicting no change. Against 8 measured barriers for electrons, in stacks with oxidised interfaces, HSE06 was 0.80 eV off on average (25% of their size), mostly too low. That failed our check, as it did no better between like cases than predicting no change. A defect's shift of the barrier had the measured sign in 9 of 9 cases in HSE06, as a median over sites, though 7 of those medians were under 0.1 eV. No formation energy or size of a shift was checked. Where this model's barriers differ from a real gate's, a defect inside the oxide can take another charge there, and its energy differs by about its charge times that. In r²SCAN, doubling the cell's area (at one k-point) lowered the formation energies of charged defects inside the oxide by 0.07 to 0.21 eV in HfO₂ (four cases, averaging 3.5% of their mean size) and by 0.4 to 0.5 eV in SiO₂ (three, 23%). It moved two in amorphous Al₂O₃ by −0.1 and +0.7 eV, the second of which had rebuilt the small cell's glass, and two at an interface by up to 0.06 eV. A harder search, from other random starts, agreed within 0.02 eV in 22 of 23 sampled cases, and lowered one O vacancy in a glass by 1.4 eV (23%). Both used only PET-MAD. Further starts from another learned potential lowered 5 of 50 cases by over 0.1 eV, by a median of 0.4 eV (19%) and up to 4.8, and the method says whether this case had those. No search annealed, so a lower form can still be missed, above all in a glass.", "notes": ["In r²SCAN the bonding also changed over 5 Å from the defect (O222–Ta228), which is particular to this model, and the bands' shifts include that dipole."], "conventions": "A formation energy exchanges atoms with O₂ molecules. Edges and peaks count from the Fermi level, and the near atoms' places from the defect, with z rising through the oxide from interface 1 to 2. The barrier runs from the Fermi level to the oxide's conduction edge. The bands' shift fades towards a far electrode because the two are shorted. The barrier's shift follows that of the bands back to the nearer interface, and a positive one raises the electrode's effective work function.", "formation_energy_eV": {"HSE06": 0.23, "LAK": 0.35, "r²SCAN": 0.17, "PBEsol": -0.01}, "electron_barrier_of_the_clean_interface_eV": {"HSE06": 1.35, "LAK": 1.17, "r²SCAN": 1.09, "PBEsol": 0.96}, "shift_of_that_barrier_eV": {"HSE06": -0.06, "LAK": -0.07, "r²SCAN": -0.07, "PBEsol": -0.06}, "agreement_of_the_functionals": {"formation_energy": "within 0.05 eV of zero in some, with a spread of 0.36 eV, or 189% of its mean size", "shift_of_the_barrier": "the same sign in all, with a spread of 0.01 eV, or 15% of its mean size"}, "relaxed_structure": {"r²SCAN": {"bonds_angstrom": {"O283": {"Ti74": 2.13, "Ti96": 2.14, "Ti97": 2.18, "Ti86": 2.2, "Ti102": 2.23, "Ti126": 2.64}}, "new_bonds_between_host_atoms_angstrom": {"N92–N106": 1.34, "N92–Ti116": 2.03, "O222–Ta228": 2.16}, "broken_bonds_angstrom": {"Ti74–N92": 4.54, "N79–Ti109": 2.83, "N92–Ti96": 4.28, "N92–Ti97": 3.59, "N92–Ti102": 3.11, "N106–Ti116": 2.82, "N106–Ti126": 2.86}, "largest_move_of_a_host_atom_angstrom": {"within 5 Å": 2.54, "beyond": 0.66}, "near_atoms_angstrom": {"O283": [0.0, 0.0, 0.0], "Ti74": [-0.04, -0.02, -2.13], "Ti96": [2.1, 0.42, 0.04], "Ti97": [-0.47, 2.13, 0.15], "Ti86": [-2.15, -0.4, 0.25], "Ti102": [0.41, -2.19, 0.14], "Ti126": [0.24, 0.15, 2.63], "N92": [-1.46, -0.71, 2.13], "N63": [-0.46, 2.05, -2.03], "N62": [2.03, 0.4, -2.06], "N54": [-2.11, -0.43, -1.99], "N70": [0.38, -2.09, -2.02], "N85": [1.6, 2.47, 0.06], "N91": [2.43, -1.67, 0.09], "N114": [2.09, 0.45, 2.1], "N79": [-2.52, 1.64, 0.04], "N82": [-1.68, -2.53, 0.06]}}}, "other_minima_without_the_electronic_search": {"r²SCAN": [{"eV_higher": 0.24, "bonded_to": "six Ti"}, {"eV_higher": 1.33, "bonded_to": "four Ti"}, {"eV_higher": 1.38, "bonded_to": "four Ti"}, {"eV_higher": 1.43, "bonded_to": "four Ti"}]}, "electrons": {"HSE06": {"oxide_edges_nearest_the_defect_in_the_clean_stack_eV": {"valence": -3.43, "conduction": 1.35}, "bader_charges": {"O283": -1.45, "Ti74": 1.88, "Ti96": 1.98, "Ti97": 2.0, "Ti86": 1.97, "Ti102": 2.01, "Ti126": 2.16}, "their_changes_from_the_clean_stack": {"Ti74": 0.04, "Ti96": 0.02, "Ti97": 0.04, "Ti86": 0.02, "Ti102": 0.04, "Ti126": 0.02}, "spin_on_the_near_atoms_muB": 0.0, "shift_of_the_oxide's_bands_eV_by_distance_from_that_interface": {"4 Å": -0.03, "7 Å": -0.02, "10 Å": 0.01, "13 Å": 0.03, "17 Å": 0.05}}, "LAK": {"oxide_edges_nearest_the_defect_in_the_clean_stack_eV": {"valence": -2.74, "conduction": 1.17}, "bader_charges": {"O283": -1.44, "Ti74": 1.91, "Ti96": 1.99, "Ti97": 2.01, "Ti86": 1.97, "Ti102": 2.01, "Ti126": 2.15}, "their_changes_from_the_clean_stack": {"Ti74": 0.04, "Ti96": 0.01, "Ti97": 0.03, "Ti86": 0.01, "Ti102": 0.03, "Ti126": 0.02}, "spin_on_the_near_atoms_muB": 0.0, "shift_of_the_oxide's_bands_eV_by_distance_from_that_interface": {"4 Å": -0.04, "7 Å": -0.03, "10 Å": 0.0, "13 Å": 0.02, "17 Å": 0.04}}, "r²SCAN": {"oxide_edges_nearest_the_defect_in_the_clean_stack_eV": {"valence": -2.63, "conduction": 1.09}, "bader_charges": {"O283": -1.42, "Ti74": 1.84, "Ti96": 1.93, "Ti97": 1.95, "Ti86": 1.91, "Ti102": 1.95, "Ti126": 2.09}, "their_changes_from_the_clean_stack": {"Ti74": 0.04, "Ti96": 0.01, "Ti97": 0.03, "Ti86": 0.02, "Ti102": 0.04, "Ti126": 0.02}, "spin_on_the_near_atoms_muB": 0.0, "shift_of_the_oxide's_bands_eV_by_distance_from_that_interface": {"4 Å": -0.03, "7 Å": -0.03, "10 Å": 0.0, "13 Å": 0.02, "17 Å": 0.04}}, "PBEsol": {"oxide_edges_nearest_the_defect_in_the_clean_stack_eV": {"valence": -2.3, "conduction": 0.96}, "bader_charges": {"O283": -1.36, "Ti74": 1.74, "Ti96": 1.83, "Ti97": 1.84, "Ti86": 1.81, "Ti102": 1.85, "Ti126": 1.98}, "their_changes_from_the_clean_stack": {"Ti74": 0.04, "Ti96": 0.02, "Ti97": 0.03, "Ti86": 0.02, "Ti102": 0.04, "Ti126": 0.02}, "spin_on_the_near_atoms_muB": 0.0, "shift_of_the_oxide's_bands_eV_by_distance_from_that_interface": {"4 Å": -0.03, "7 Å": -0.03, "10 Å": 0.0, "13 Å": 0.02, "17 Å": 0.04}}}, "run_times": ["survey of an interstitial's places with the learned potential PET-MAD (283 atoms): 75 s on 16 vCPUs (Intel Xeon).", "search of the defect's forms with the learned potential PET-MAD (283 atoms): 405 s on 16 vCPUs (AMD EPYC).", "relaxation with r²SCAN, 10 runs (282 to 283 atoms): 140 to 969 s each on 16 vCPUs (AMD EPYC, Intel Xeon).", "single point with r²SCAN, 4 runs (282 to 283 atoms): 389 to 840 s each on 32 vCPUs (AMD EPYC, Intel Xeon).", "relaxations with a learned potential, and not DFT (283 atoms): 11 s on one shared H100.", "single point with HSE06, 2 runs (282 to 283 atoms): 228 to 272 s each on one H200.", "single point with LAK, 2 runs (282 to 283 atoms): 669 to 1,601 s each on 32 vCPUs (AMD EPYC, Intel Xeon).", "single point with PBEsol, 2 runs (282 to 283 atoms): 450 to 680 s each on 32 vCPUs (AMD EPYC, Intel Xeon)."]}